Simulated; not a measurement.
{"series": "Responses to fields and strains: Fluorite oxides with 1 Mg on cation sites and 1 anion vacancy, in a cell of 32 formula units, as a (001) film at -1% strain", "what_changes": "the host", "about": "These values are gathered from the members' own records, and the series may have further members that aren't given here. A pair of members is compared in the methods that have both. The methods disagree on it if two put it in opposite orders, each by more than any stated margin, and it's otherwise too close to tell if one is within that margin. Signs are counted likewise. A percentage is null where the mean size is within the margin. Agreement between methods doesn't show that they're right.", "quantities": [{"quantity": "the polar phase's static permittivity normal to the film", "methods_and_checks": ["DFT, for one domain at 0 K, from structures that the learned potential PET-MAD proposed. Each functional has its own relaxations. Against measurements, the static permittivity of stress-free cells in r²SCAN+rVV10 had errors of −31 to +145% (8 values) in HfO2 and its alloys and −11 to +27% (6 values) in ZrO2 and its alloys."], "members": [{"member": "Hf0.5Zr0.5O2", "r²SCAN+rVV10": 24.2, "r²SCAN": 24.7, "PBEsol": 25.0, "LDA": 23.9}, {"member": "HfO2", "r²SCAN+rVV10": 21.2, "r²SCAN": 21.7, "PBEsol": 22.1, "LDA": 21.0}, {"member": "ZrO2", "r²SCAN+rVV10": 27.1, "r²SCAN": 27.7, "PBEsol": 27.8, "LDA": 26.6}], "agreement": {"margin": 0.3, "all methods": {"on_each_member's_sign": {"agree": 3, "disagree": 0}, "on_each_pair's_order": {"agree": 3, "disagree": 0}}, "r²SCAN against r²SCAN+rVV10": {"on_each_member's_sign": {"agree": 3, "disagree": 0}, "on_each_pair's_order": {"agree": 3, "disagree": 0}, "mean_difference": 0.533, "mean_absolute_difference_as_percent_of_the_mean_size": 2.2, "mean_absolute_difference_in_changes_between_members_as_percent_of_their_mean_size": 1.7}, "PBEsol against r²SCAN+rVV10": {"on_each_member's_sign": {"agree": 3, "disagree": 0}, "on_each_pair's_order": {"agree": 3, "disagree": 0}, "mean_difference": 0.8, "mean_absolute_difference_as_percent_of_the_mean_size": 3.3, "mean_absolute_difference_in_changes_between_members_as_percent_of_their_mean_size": 3.4}, "LDA against r²SCAN+rVV10": {"on_each_member's_sign": {"agree": 3, "disagree": 0}, "on_each_pair's_order": {"agree": 3, "disagree": 0}, "mean_difference": -0.333, "mean_absolute_difference_as_percent_of_the_mean_size": 1.4, "mean_absolute_difference_in_changes_between_members_as_percent_of_their_mean_size": 5.1}}}, {"quantity": "the polar phase's e33, in C/m²", "methods_and_checks": ["DFT, for one domain at 0 K, from structures that the learned potential PET-MAD proposed. Each functional has its own relaxations. Signs are for an axis along the polarisation, as counted from the fluorite structure. This quantity wasn't checked against measurements in HfO2 or ZrO2."], "members": [{"member": "Hf0.5Zr0.5O2", "r²SCAN+rVV10": -1.0, "r²SCAN": -0.85, "PBEsol": -0.94, "LDA": -1.15}, {"member": "HfO2", "r²SCAN+rVV10": -0.95, "r²SCAN": -0.82, "PBEsol": -0.9, "LDA": -1.05}, {"member": "ZrO2", "r²SCAN+rVV10": -1.12, "r²SCAN": -0.94, "PBEsol": -1.04, "LDA": -1.3}], "agreement": {"margin": 0.015, "all methods": {"on_each_member's_sign": {"agree": 3, "disagree": 0}, "on_each_pair's_order": {"agree": 3, "disagree": 0}}, "r²SCAN against r²SCAN+rVV10": {"on_each_member's_sign": {"agree": 3, "disagree": 0}, "on_each_pair's_order": {"agree": 3, "disagree": 0}, "mean_difference": 0.153, "mean_absolute_difference_as_percent_of_the_mean_size": 15.0, "mean_absolute_difference_in_changes_between_members_as_percent_of_their_mean_size": 29.4}, "PBEsol against r²SCAN+rVV10": {"on_each_member's_sign": {"agree": 3, "disagree": 0}, "on_each_pair's_order": {"agree": 3, "disagree": 0}, "mean_difference": 0.0633, "mean_absolute_difference_as_percent_of_the_mean_size": 6.2, "mean_absolute_difference_in_changes_between_members_as_percent_of_their_mean_size": 17.6}, "LDA against r²SCAN+rVV10": {"on_each_member's_sign": {"agree": 3, "disagree": 0}, "on_each_pair's_order": {"agree": 3, "disagree": 0}, "mean_difference": -0.143, "mean_absolute_difference_as_percent_of_the_mean_size": 14.0, "mean_absolute_difference_in_changes_between_members_as_percent_of_their_mean_size": 47.1}}}, {"quantity": "the polar phase's d33 with its plane clamped, in pm/V", "methods_and_checks": ["DFT, for one domain at 0 K, from structures that the learned potential PET-MAD proposed. Each functional has its own relaxations. Signs are for an axis along the polarisation, as counted from the fluorite structure. This quantity wasn't checked against measurements in HfO2 or ZrO2."], "members": [{"member": "Hf0.5Zr0.5O2", "r²SCAN+rVV10": -2.47, "r²SCAN": -2.09, "PBEsol": -2.42, "LDA": -2.81}, {"member": "HfO2", "r²SCAN+rVV10": -2.26, "r²SCAN": -1.95, "PBEsol": -2.23, "LDA": -2.5}, {"member": "ZrO2", "r²SCAN+rVV10": -2.87, "r²SCAN": -2.38, "PBEsol": -2.76, "LDA": -3.3}], "agreement": {"margin": 0.05, "all methods": {"on_each_member's_sign": {"agree": 3, "disagree": 0}, "on_each_pair's_order": {"agree": 3, "disagree": 0}}, "r²SCAN against r²SCAN+rVV10": {"on_each_member's_sign": {"agree": 3, "disagree": 0}, "on_each_pair's_order": {"agree": 3, "disagree": 0}, "mean_difference": 0.393, "mean_absolute_difference_as_percent_of_the_mean_size": 15.5, "mean_absolute_difference_in_changes_between_members_as_percent_of_their_mean_size": 29.5}, "PBEsol against r²SCAN+rVV10": {"on_each_member's_sign": {"agree": 3, "disagree": 0}, "on_each_pair's_order": {"agree": 3, "disagree": 0}, "mean_difference": 0.0633, "mean_absolute_difference_as_percent_of_the_mean_size": 2.5, "mean_absolute_difference_in_changes_between_members_as_percent_of_their_mean_size": 13.1}, "LDA against r²SCAN+rVV10": {"on_each_member's_sign": {"agree": 3, "disagree": 0}, "on_each_pair's_order": {"agree": 3, "disagree": 0}, "mean_difference": -0.337, "mean_absolute_difference_as_percent_of_the_mean_size": 13.3, "mean_absolute_difference_in_changes_between_members_as_percent_of_their_mean_size": 31.1}}}, {"quantity": "the tetragonal phase's static permittivity normal to the film, with its fourfold axis in the film's plane", "methods_and_checks": ["DFT, for one domain at 0 K, from structures that the learned potential PET-MAD proposed. Each functional has its own relaxations. Against measurements, the static permittivity of stress-free cells in r²SCAN+rVV10 had errors of −31 to +145% (8 values) in HfO2 and its alloys and −11 to +27% (6 values) in ZrO2 and its alloys."], "members": [{"member": "Hf0.5Zr0.5O2", "r²SCAN+rVV10": 69.9, "r²SCAN": 93.3, "PBEsol": 73.8, "LDA": 56.9}, {"member": "HfO2", "note": "In every method the tetragonal cell has distorted with the cell's own period, and only 29% of the Hf and Zr that could have eight bonds keep them. That can halve its permittivity.", "r²SCAN+rVV10": 31.8, "r²SCAN": 32.6, "PBEsol": 32.4, "LDA": 30.7}, {"member": "ZrO2", "r²SCAN+rVV10": 57.9, "r²SCAN": 68.0, "PBEsol": 63.2, "LDA": 48.9}], "agreement": {"margin": 0.6, "all methods": {"on_each_member's_sign": {"agree": 3, "disagree": 0}, "on_each_pair's_order": {"agree": 3, "disagree": 0}}, "r²SCAN against r²SCAN+rVV10": {"on_each_member's_sign": {"agree": 3, "disagree": 0}, "on_each_pair's_order": {"agree": 3, "disagree": 0}, "mean_difference": 11.4, "mean_absolute_difference_as_percent_of_the_mean_size": 21.5, "mean_absolute_difference_in_changes_between_members_as_percent_of_their_mean_size": 59.3}, "PBEsol against r²SCAN+rVV10": {"on_each_member's_sign": {"agree": 3, "disagree": 0}, "on_each_pair's_order": {"agree": 3, "disagree": 0}, "mean_difference": 3.27, "mean_absolute_difference_as_percent_of_the_mean_size": 6.1, "mean_absolute_difference_in_changes_between_members_as_percent_of_their_mean_size": 12.3}, "LDA against r²SCAN+rVV10": {"on_each_member's_sign": {"agree": 3, "disagree": 0}, "on_each_pair's_order": {"agree": 3, "disagree": 0}, "mean_difference": -7.7, "mean_absolute_difference_as_percent_of_the_mean_size": 14.5, "mean_absolute_difference_in_changes_between_members_as_percent_of_their_mean_size": 31.2}}}, {"quantity": "the monoclinic phase's static permittivity normal to the film, with its long axis (when stress-free) along the film's normal and its twofold axis in the film's plane", "methods_and_checks": ["DFT, for one domain at 0 K, from structures that the learned potential PET-MAD proposed. Each functional has its own relaxations. Against measurements, the static permittivity of stress-free cells in r²SCAN+rVV10 had errors of −31 to +145% (8 values) in HfO2 and its alloys and −11 to +27% (6 values) in ZrO2 and its alloys."], "members": [{"member": "Hf0.5Zr0.5O2", "r²SCAN+rVV10": 15.2, "r²SCAN": 15.5, "PBEsol": 15.8, "LDA": 15.0}, {"member": "HfO2", "r²SCAN+rVV10": 14.3, "r²SCAN": 14.6, "PBEsol": 14.9, "LDA": 14.2}, {"member": "ZrO2", "r²SCAN+rVV10": 16.0, "r²SCAN": 16.4, "PBEsol": 16.6, "LDA": 15.7}], "agreement": {"margin": 0.2, "all methods": {"on_each_member's_sign": {"agree": 3, "disagree": 0}, "on_each_pair's_order": {"agree": 3, "disagree": 0}}, "r²SCAN against r²SCAN+rVV10": {"on_each_member's_sign": {"agree": 3, "disagree": 0}, "on_each_pair's_order": {"agree": 3, "disagree": 0}, "mean_difference": 0.333, "mean_absolute_difference_as_percent_of_the_mean_size": 2.2, "mean_absolute_difference_in_changes_between_members_as_percent_of_their_mean_size": 5.9}, "PBEsol against r²SCAN+rVV10": {"on_each_member's_sign": {"agree": 3, "disagree": 0}, "on_each_pair's_order": {"agree": 3, "disagree": 0}, "mean_difference": 0.6, "mean_absolute_difference_as_percent_of_the_mean_size": 4.0, "mean_absolute_difference_in_changes_between_members_as_percent_of_their_mean_size": 0.0}, "LDA against r²SCAN+rVV10": {"on_each_member's_sign": {"agree": 3, "disagree": 0}, "on_each_pair's_order": {"agree": 3, "disagree": 0}, "mean_difference": -0.2, "mean_absolute_difference_as_percent_of_the_mean_size": 1.3, "mean_absolute_difference_in_changes_between_members_as_percent_of_their_mean_size": 11.8}}}]}